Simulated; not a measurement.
{"formula": "NiCu2Zn2", "space_group": "Cmmm", "property": "relaxed structure and formation energy", "method": {"name": "r²SCAN", "program": "dft", "known_error": "On alloys and other crystals with few anions or none in our tests, it missed measured formation enthalpies by 0.05 eV per atom and volumes by 1.5% on average. Its competing phases and elements may have used any of our builds. Put on one zero, their energies agreed within 0.13 meV per atom in nine of ten, but about one magnetic run in fifty ended in another state."}, "notes": ["A learned potential took the relaxation's first steps, and DFT finished it. No distortion of lower symmetry was looked for, except any that an order of spins or orbitals brings, so the crystal may be unstable against one.", "The hull is built from a list of measured and predicted phases of these elements, in the same method. Most of those were relaxed by a learned potential and then loosely by DFT, which in a few left the potential's cell as it was.", "In our tests the cohesive energies of 22 transition metals missed by 0.4 eV per atom on average, and a compound carries its elements' errors in proportion.", "The states at the Fermi level are averaged over about 0.1 eV.", "The formation energy is relative to ferromagnetic fcc Ni, fcc Cu and hcp Zn.", "Our list of phases has no other structure of this formula, so none was compared."], "values": {"formation_energy_eV_per_atom": -0.061, "energy_above_hull_meV_per_atom": 93, "cohesive_energy_eV_per_atom": 3.14, "band_gap_eV": 0.0, "states_at_fermi_level_per_eV_per_atom": 0.26, "unenhanced_sommerfeld_coefficient_mJ_per_K2_per_mol_of_atoms": 0.61, "density_g_per_cm3": 8.61, "volume_Å3_per_atom": 12.21, "magnetic_order": "none", "dimensions_of_bonding": 3, "is_polar": false, "nearest_neighbours_Å": {"Cu–Cu": 2.46, "Ni–Zn": 2.5}, "neighbours": {"Ni": "8 Zn at 2.50 Å and 4 Ni (2 at 2.56 and 2 at 2.59 Å) [cuboctahedron]", "Cu": "6 Cu (2 at 2.46, 2 at 2.56 and 2 at 2.59 Å) and 4 Zn at 2.59 Å", "Zn": "4 Ni at 2.50 Å, 4 Zn (2 at 2.56 and 2 at 2.59 Å) and 4 Cu at 2.59 Å [cuboctahedron]"}, "shortest_distances_of_other_pairs_Å": {"Ni–Cu": 3.56}, "lowest_mixture_of_other_formulas": [{"formula": "Cu3Zn", "space_group": "Pm-3m", "share_of_atoms": 0.463, "formation_energy_eV_per_atom": -0.076, "structure_is_by_analogy": true}, {"formula": "NiZn", "space_group": "P4/mmm", "share_of_atoms": 0.4, "formation_energy_eV_per_atom": -0.254, "structure_is_from": "the Materials Project"}, {"formula": "Cu5Zn8", "space_group": "I-43m", "share_of_atoms": 0.137, "formation_energy_eV_per_atom": -0.126, "structure_is_from": "the Materials Project"}], "energy_above_that_mixture_meV_per_atom": 93}, "structure": {"cell": {"a": 2.595, "b": 18.412, "c": 2.557}, "sites": [["Ni", "2a", 0, 0, 0], ["Cu", "4i", 0, 0.1933, 0], ["Zn", "4j", 0, 0.4069, 0.5]], "relaxed_in": "r²SCAN", "before_relaxation": {"source": "a calculated one from the Alexandria database", "space_group": "Cmmm", "cell": {"a": 2.648, "b": 18.577, "c": 2.598}, "sites": [["Ni", "2a", 0, 0, 0], ["Cu", "4i", 0, 0.1931, 0], ["Zn", "4j", 0, 0.4068, 0.5]]}}, "notes_on_the_results": {"notes": ["No lower state came from starting with parallel or opposed spins."]}, "run_times": {"relaxation_and_ground_state": ["The learned potential PET-OMat, first guess at the structure, which DFT may not use (5 atoms): 9 s on 4 vCPUs (Intel Xeon).", "r²SCAN single point, 10 runs: from 7 s (5 atoms, 140 k-points, spin-polarised) to 31 s (10 atoms, 360 k-points, spin-polarised, light settings) on 4 vCPUs, summing to 2.6 min.", "r²SCAN single point, 2 runs (10 atoms, spin-polarised, light settings): 7 s (252 k-points) and 8 s (400 k-points) on 16 vCPUs (AMD EPYC).", "r²SCAN relaxation (5 atoms, 630 k-points, 7 steps): 10 s on 4 vCPUs (AMD EPYC).", "r²SCAN relaxation (5 atoms, 1,440 k-points, 4 steps): 15 s on 16 vCPUs (Intel Xeon).", "r²SCAN single point with band energies (5 atoms, 720 k-points, bands at 568 k-points): 13 s on 4 vCPUs (Intel Xeon).", "Together these used 21 vCPU-minutes."]}}